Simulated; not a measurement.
{"formula": "CrF3", "space_group": "Pnma", "property": "a calculation that gave no result", "of": {"calculation": "magnetocrystalline anisotropy", "settings": {"functional": "r2SCAN", "self-consistent": false}}, "method": {"name": "magnetocrystalline anisotropy, for the crystal as relaxed in r²SCAN+U (U = 1 eV on Cr)", "program": "dft"}, "notes": ["The remaining notes are on the crystal's structure and ground state.", "In our tests on five chlorides and bromides, the gap in r²SCAN with a U was up to 1.5 eV too narrow. We have tested no fluoride, whose gap may be several eV too narrow.", "r²SCAN+U can choose the wrong magnetic order, or give one to a crystal that really has none."], "structure": {"cell": {"a": 5.26, "b": 7.278, "c": 4.994}, "sites": [["Cr", "4a", 0, 0, 0], ["F", "4c", 0.0267, 0.25, 0.1164], ["F", "8d", 0.1935, 0.0574, 0.6871]], "relaxed_in": "r²SCAN+U (U = 1 eV on Cr)", "starting_structure": "a calculated one from the Alexandria database"}, "ground_state": {"method": "r²SCAN+U", "program": "dft", "energy_above_hull_meV_per_atom": 5, "magnetic_order": "antiferromagnetic"}, "notes_on_the_results": {"notes": ["The anisotropy is not settled, since the spins' response to spin–orbit coupling comes out unstable. An unstable response may be the method's fault, or the calculated collinear order may be no minimum.", "The remaining notes are on the crystal's structure and ground state.", "The crystal lies 5 meV per atom above another structure of this formula, a measured one (COD 2102652) in space group R-3c."]}, "run_times": {"this_calculation": ["r²SCAN single point with force-theorem magnetic anisotropy, stopped by an error, 3 runs (16 atoms, 64 k-points, spin-polarised): 22 to 37 s each on 16 vCPUs (AMD EPYC), summing to 83 s."]}}